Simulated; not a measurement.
{"formula": "IrF4", "space_group": "Fdd2", "property": "electronic permittivity and Born charges", "method": {"name": "HSE06 perturbation theory, with the ions held, on the structure from r²SCAN, in its magnetic order", "program": "dft", "known_error": "In our tests of HSE06 on 15 magnetic insulators, beside four in which it gave no value or didn't finish, the electronic permittivity was typically 6% from the measured one, and no crystal's mean error was much over 10%, except in two compounds of Eu, whose values were 20 and 51% too high, but no tested crystal had a moment on a 4d or 5d metal."}, "notes": ["The indices and the reflectance, at normal incidence, hold well below the gap and above the vibrations, and the polarisability is by Clausius and Mossotti's relation. A single permittivity is a mean over directions, and the single index and the reflectance follow from the mean electronic permittivity. The principal indices are listed lowest first, and the birefringence is their spread.", "Tensors have x along a and y in the plane of a and b, and a Born tensor is that of the atom at its site's listed position, with a row for each direction of the field. An element's sites are numbered in the structure's order.", "The structure's stability wasn't tested in HSE06.", "The remaining notes are on the crystal's structure and ground state.", "The ground state's two gaps alone don't show whether spin–orbit coupling has inverted the bands.", "With spin–orbit coupling a gap in r²SCAN is usually too narrow, unless the bands are inverted, so it needn't be nearer the real one than the gap without.", "The magnetic orders were compared without spin–orbit coupling, which is strong on Ir, and can change which is lowest.", "r²SCAN can choose the wrong magnetic order, or give one to a crystal that really has none."], "caution": "Some of these results are doubtful; see the notes after them.", "structure": {"cell": {"a": 9.235, "b": 9.684, "c": 5.727}, "sites": [["Ir", "8a", 0, 0, 0], ["F", "16b", 0.1246, 0.1688, 0.9963], ["F", "16b", 0.1232, 0.4196, 0.7175]], "relaxed_in": "r²SCAN", "starting_structure": "a calculated one from the Materials Project"}, "values": {"electronic_permittivity": 2.96, "refractive_index": 1.72, "principal_refractive_indices": [1.622, 1.758, 1.775], "birefringence": 0.153, "reflectance_below_the_gap": 0.07, "electronic_polarisability_Å3_per_formula_unit": 6.04, "electronic_permittivity_tensor": [[3.15, 0, 0], [0, 3.09, 0], [0, 0, 2.63]], "born_charges_e": [{"site": "Ir", "mean": 3.62, "tensor": [[4.04, -0.06, 0], [-0.67, 3.7, 0], [0, 0, 3.14]]}, {"site": "F1", "mean": -1.06, "tensor": [[-1.16, -0.96, -0.58], [-0.96, -1.26, -0.57], [-0.43, -0.35, -0.78]]}, {"site": "F2", "mean": -0.75, "tensor": [[-0.86, 0.31, -0.49], [0.39, -0.59, 0.37], [-0.36, 0.23, -0.79]]}]}, "ground_state": {"method": "r²SCAN", "program": "dft", "energy_above_hull_meV_per_atom": 0, "magnetic_order": "ferromagnetic"}, "notes_on_the_results": {"notes": ["Where the gap without exact exchange is narrow or closed, as it is here, HSE06's electronic permittivity can be far off.", "Spin–orbit coupling may invert the bands, and these values, which leave it out, could then be far off.", "The remaining notes are on the crystal's structure and ground state.", "Without a U, the gap in r²SCAN of a compound with moments on an open d shell can be several times too narrow."]}, "run_times": {"this_property": ["HSE06 single point (10 atoms, 4×4×4 k-mesh, spin-polarised): 40 s on 16 vCPUs (AMD EPYC).", "HSE06 DFPT permittivity and Born charges with their ground state (10 atoms, 4×4×4 k-mesh, spin-polarised): 8.4 min on 32 vCPUs (AMD EPYC).", "Together these used 4.6 vCPU-hours."]}}